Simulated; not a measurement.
{"formula": "Ra2CaC6O6N6", "space_group": "R-3", "property": "electric field gradients and quadrupole couplings", "method": {"name": "r²SCAN", "program": "dft", "known_error": "In our tests on 74 crystals, 83 quadrupole couplings of various elements lay typically 10% from the measured ones, and within 25% four times in five, though small ones can be far off."}, "notes": ["The gradients are for atoms at rest. Vzz is the tensor's principal value of largest size. A coupling is the size of eQVzz/h, for the isotope's tabulated quadrupole moment Q (Stone, IAEA, INDC(NDS)-0833, 2021).", "We haven't compared a gradient at Ra with measurement, so the known error doesn't cover it.", "The values leave out spin–orbit coupling.", "The remaining notes are on the crystal's structure and ground state.", "Nearly all the compounds of Ra from which the hull is built are copies of like elements' compounds, so a missing competing phase is likelier than usual.", "The gap in r²SCAN is typically 20 to 30% too narrow, by our tests."], "caution": "Some of these results are doubtful; see the notes after them.", "values": {"sites": {"Ra": {"Vzz_1e21_V_per_m2": 31.3, "asymmetry": 0.0}, "Ca": {"Vzz_1e21_V_per_m2": -2.17, "asymmetry": 0.0, "isotope": "43Ca", "quadrupole_coupling_size_MHz": 2.14, "highest_NQR_line_MHz": 0.458}, "C": {"Vzz_1e21_V_per_m2": 3.08, "asymmetry": 0.17}, "O": {"Vzz_1e21_V_per_m2": 12.2, "asymmetry": 0.94, "isotope": "17O", "quadrupole_coupling_size_MHz": 7.55, "highest_NQR_line_MHz": 2.02}, "N": {"Vzz_1e21_V_per_m2": -5.6, "asymmetry": 0.85, "Vzz_axis": "at right angles to c", "isotope": "14N", "quadrupole_coupling_size_MHz": 2.77, "highest_NQR_line_MHz": 2.67}}}, "structure": {"cell": {"a": 7.19, "c": 18.039}, "sites": [["Ra", "6c", 0, 0, 0.2155], ["Ca", "3a", 0, 0, 0], ["C", "18f", 0.0512, 0.2046, 0.586], ["O", "18f", 0.0287, 0.7645, 0.0835], ["N", "18f", 0.0525, 0.2119, 0.413]], "relaxed_in": "r²SCAN", "starting_structure": "a guess, made by putting other elements into another crystal's structure, with its cell estimated from like compounds, by learned potentials and a fit to DFT's volumes"}, "ground_state": {"method": "r²SCAN", "program": "dft", "energy_above_hull_meV_per_atom": 0, "magnetic_order": "none"}, "notes_on_the_results": {"notes": ["By Löwdin's projections, N's p orbital along the axis of Vzz holds 1.54 electrons, and the two across it 1.25 each on average. These counts move charge from anions to cations, so they compare only between sites with like neighbours, and to about 0.03 electron. In our tests such counts followed large changes of a gradient, but not always those of about 10%.", "Where the asymmetry is near 1, Vzz's sign and axis say little."]}, "run_times": {"this_property": ["r²SCAN single point with electric field gradients (21 atoms, 162 k-points): 12 s on 16 vCPUs (Intel Xeon).", "r²SCAN single point (21 atoms, 162 k-points): 12 s on 16 vCPUs (Intel Xeon).", "Together these used 6.4 vCPU-minutes."]}}